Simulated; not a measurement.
{"formula": "Tl2SnO3", "space_group": "Pnma", "property": "orbital make-up of the electronic states", "method": {"name": "r²SCAN, with Löwdin's projections of the states", "program": "our DFT code", "known_error": "In our tests on 61 crystals, our DFT code and VASP agreed within 0.05 eV on a centre and 1 point on a share nine times in ten, but another choice of orbitals often changes a share by 10 to 60% of itself, and typically moves a centre by 0.1 eV, or by 0.3 for an early metal's d and 0.7 for a metal's p."}, "notes": ["Our DFT code projects the states on free atoms' orbitals, made orthogonal by Löwdin's method, and our own script averages over energy, so counts and shares are approximate.", "A shell's centre is the mean energy of the middle 80% of its filled states, over all its element's atoms, and its marks are the means around their 10% and 90% points. Its count includes its share of the bonds, so a formally empty shell has one too.", "What a shell has below the lowest energy that is counted, as in the 2s bands of N, O and F, is left out, so its count can be short.", "Energies are from the valence-band top, and states are counted down to −12 eV, or −17 for Tl 6s and Sn 5s. A shell may have gaps between its marks, so its centre is a mean and needn't be a level. Weight in a distant band can pull a mark far out, and the centre too.", "The shares of the highest filled and the lowest empty state are means over any states that are degenerate with them. Those within 0.3 eV can differ, since a flatter band nearby can outweigh that state.", "The rest of the states lies in shells that aren't named, such as most elements' outer s, or in no orbital, as between the atoms.", "These states are calculated without spin–orbit coupling, which would split Sn 5p and Tl 6p.", "The remaining notes are on the crystal's structure and ground state.", "The gap in r²SCAN is typically 20 to 30% too narrow, by our tests."], "structure": {"cell": {"a": 10.265, "b": 3.247, "c": 12.603}, "sites": [["Tl", "4c", 0.1416, 0.25, 0.1063], ["Tl", "4c", 0.2975, 0.25, 0.3469], ["Sn", "4c", 0.0348, 0.25, 0.6102], ["O", "4c", 0.049, 0.25, 0.3115], ["O", "4c", 0.2046, 0.25, 0.692], ["O", "4c", 0.3945, 0.25, 0.0123]], "relaxed_in": "r²SCAN", "starting_structure": "a calculated one from the Materials Project"}, "values": {"filled_shells": {"Tl 6s": {"electrons_per_atom": 1.6, "centre_eV": -3.76, "lower_mark_eV": -6.4, "upper_mark_eV": -0.6}, "Tl 6p": {"electrons_per_atom": 0.9, "centre_eV": -3.23, "lower_mark_eV": -6.3, "upper_mark_eV": -1.0}, "Sn 5s": {"electrons_per_atom": 0.7, "centre_eV": -6.95, "lower_mark_eV": -7.5, "upper_mark_eV": -5.3}, "Sn 5p": {"electrons_per_atom": 0.9, "centre_eV": -4.35, "lower_mark_eV": -5.5, "upper_mark_eV": -2.9}, "O 2p": {"electrons_per_atom": 5.0, "centre_eV": -2.95, "lower_mark_eV": -6.0, "upper_mark_eV": -1.3}}, "shares_within_0.3_eV_of_the_valence_band_top_percent": {"Tl 6s": 54, "O 2p": 35, "Tl 6p": 9, "Sn 5p": 1, "the rest": 2}, "shares_within_0.3_eV_of_the_conduction_band_bottom_percent": {"Tl 6p": 55, "O 2p": 12, "Sn 5s": 11, "Tl 6s": 4, "Sn 5p": 1, "the rest": 16}, "shares_of_the_highest_filled_state_percent": {"Tl 6s": 58, "O 2p": 33, "Tl 6p": 6, "Sn 5p": 1, "the rest": 2}, "shares_of_the_lowest_empty_state_percent": {"Tl 6p": 49, "Sn 5s": 18, "O 2p": 8, "Tl 6s": 6, "Sn 5p": 2, "the rest": 18}}, "ground_state": {"method": "r²SCAN", "program": "our DFT code", "energy_above_hull_meV_per_atom": 0, "magnetic_order": "none"}, "run_times": {"this_property": ["Our DFT code, r²SCAN single point with density of states (24 atoms, 72 k-points, 510-point k-mesh for the density of states): 51 s on 16 vCPUs (AMD EPYC)."]}}